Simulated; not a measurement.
{"formula": "La3IrGe3", "space_group": "C2/m", "property": "relaxed structure and formation energy", "method": {"name": "r²SCAN", "program": "dft", "known_error": "On alloys and other crystals with few anions or none in our tests, it missed measured formation enthalpies by 0.05 eV per atom and volumes by 1.5% on average. Its competing phases and elements may have used any of our builds. Put on one zero, their energies agreed within 0.13 meV per atom in nine of ten, but about one magnetic run in fifty ended in another state."}, "notes": ["A learned potential took the relaxation's first steps, and DFT finished it. No distortion of lower symmetry was looked for, except any that an order of spins or orbitals brings, so the crystal may be unstable against one.", "The values with spin–orbit coupling rest on a further run, with no atom moved and the spins started along c. All the others leave it out.", "The hull is built from a list of measured and predicted phases of these elements, in the same method. Most of those were relaxed by a learned potential and then loosely by DFT, which in a few left the potential's cell as it was.", "In our tests the cohesive energies of 22 transition metals missed by 0.4 eV per atom on average, and a compound carries its elements' errors in proportion.", "The states at the Fermi level are averaged over about 0.1 eV.", "A label such as La1 counts that element's sites, in the structure's order.", "The formation energy is relative to double hcp La, fcc Ir and diamond Ge.", "Our list of phases has no other structure of this formula, so none was compared.", "r²SCAN can give a metal moments that are too large, or that the real one lacks, and can choose the wrong order."], "caution": "Some of these results are doubtful; see the notes after them.", "structure": {"cell": {"a": 11.35, "b": 4.436, "c": 14.606, "beta": 109.5}, "sites": [["La", "4i", 0.0297, 0, 0.3862], ["La", "4i", 0.1077, 0, 0.9224], ["La", "4i", 0.2447, 0, 0.2343], ["Ir", "4i", 0.2538, 0, 0.6156], ["Ge", "4i", 0.3332, 0, 0.4617], ["Ge", "4i", 0.3968, 0, 0.925], ["Ge", "4i", 0.458, 0, 0.7654]], "relaxed_in": "r²SCAN", "before_relaxation": {"source": "a calculated one from the Alexandria database", "space_group": "C2/m", "cell": {"a": 11.328, "b": 4.436, "c": 14.652, "beta": 109.44}, "sites": [["La", "4i", 0.0305, 0, 0.3847], ["La", "4i", 0.1064, 0, 0.9215], ["La", "4i", 0.2451, 0, 0.2353], ["Ir", "4i", 0.2532, 0, 0.6169], ["Ge", "4i", 0.3387, 0, 0.4635], ["Ge", "4i", 0.3945, 0, 0.9265], ["Ge", "4i", 0.4596, 0, 0.7674]]}}, "values": {"formation_energy_eV_per_atom": -0.923, "energy_above_hull_meV_per_atom": 30, "cohesive_energy_eV_per_atom": 5.29, "band_gap_eV": 0.0, "states_at_fermi_level_per_eV_per_atom": 0.64, "unenhanced_sommerfeld_coefficient_mJ_per_K2_per_mol_of_atoms": 1.51, "density_g_per_cm3": 7.92, "volume_Å3_per_atom": 24.76, "magnetic_order": "ferromagnetic", "kind_of_order_is_decided_in_this_method": false, "net_moment_μB_per_formula_unit": 0.9, "formation_energy_with_spin_orbit_eV_per_atom": -0.924, "band_gap_with_spin_orbit_eV": 0.0, "states_at_fermi_level_with_spin_orbit_per_eV_per_atom": 0.65, "dimensions_of_bonding": 3, "is_polar": false, "nearest_neighbours_Å": {"Ir–Ge": 2.53, "Ge–Ge": 2.62, "La–Ir": 3.11, "La–Ge": 3.13}, "neighbours": {"La1": "7 Ge at 3.16 to 3.57 Å, 4 Ir (1 at 3.21, 2 at 3.32 and 1 at 3.47 Å) and 4 La (1 at 3.61, 1 at 3.81 and 2 at 3.94 Å)", "La2": "7 Ge (2 at 3.16, 2 at 3.23 and 3 at 3.27 Å) and 6 La at 3.85 to 3.95 Å", "La3": "2 Ir at 3.11 Å, 6 Ge at 3.13 to 3.37 Å and 6 La (1 at 3.81, 1 at 3.89 and 4 at 3.94 Å)", "Ir": "4 Ge (2 at 2.53, 1 at 2.60 and 1 at 2.69 Å) and 6 La at 3.11 to 3.47 Å", "Ge1": "3 Ir (2 at 2.53 and 1 at 2.69 Å), 6 La at 3.13 to 3.57 Å and 3 Ge (2 at 3.34 and 1 at 3.57 Å)", "Ge2": "2 Ge at 2.62 and 2.65 Å (108° apart) and 7 La (2 at 3.16, 2 at 3.23 and 3 at 3.27 Å)", "Ge3": "1 Ir at 2.60 Å, 1 Ge at 2.65 Å (Ir–Ge–Ge 109°) and 7 La at 3.17 to 3.37 Å"}, "lowest_mixture_of_other_formulas": [{"formula": "La2IrGe2", "space_group": "C2/m", "share_of_atoms": 0.536, "formation_energy_eV_per_atom": -0.95, "structure_is_from": "Alexandria"}, {"formula": "La4Ge3", "space_group": "I-43d", "share_of_atoms": 0.25, "formation_energy_eV_per_atom": -0.974, "structure_is_by_analogy": true}, {"formula": "La2IrGe3", "space_group": "P6/mmm", "share_of_atoms": 0.214, "formation_energy_eV_per_atom": -0.936, "structure_is_by_analogy": true}], "energy_above_that_mixture_meV_per_atom": 30}, "notes_on_the_results": {"notes": ["The relaxed crystal is itself among the listed phases, one from Alexandria.", "The magnetic order is undecided, since the lowest states are too close to rank with confidence."]}, "run_times": {"relaxation_and_ground_state": ["The learned potential PET-MAD, first guess at the structure, which DFT may not use (14 atoms): 11 s on 4 vCPUs (AMD EPYC).", "r²SCAN single point, 2 runs (14 atoms): 22 s (108 k-points, light settings) and 34 s (36 k-points, spin-polarised) on 4 vCPUs (Intel Xeon).", "r²SCAN single point, 19 runs (spin-polarised): from 15 s (14 atoms, 108 k-points, light settings) to 2.2 min (56 atoms, 30 k-points, light settings) on 16 vCPUs (AMD EPYC), summing to 16 min.", "r²SCAN relaxation (14 atoms, 120 k-points, spin-polarised, 8 steps): 70 s on 16 vCPUs (AMD EPYC).", "r²SCAN single point with band energies (14 atoms, 384 k-points, bands at 232 k-points, spin-polarised): 1.7 min on 16 vCPUs (AMD EPYC).", "r²SCAN single point with density of states (14 atoms, 100 k-points, 800-point k-mesh for the density of states, spin-polarised): 37 s on 16 vCPUs (AMD EPYC).", "r²SCAN+SOC single point with density of states (14 atoms, 100 k-points, 800-point k-mesh for the density of states): 3.1 min on 16 vCPUs (AMD EPYC).", "Together these used 6.1 vCPU-hours."]}}